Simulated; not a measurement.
{"formula": "Tl2UGeSe4", "space_group": "P2/m", "property": "altermagnetism and spin splitting", "method": {"name": "r²SCAN+rVV10", "program": "dft", "known_error": "Its classing of a given order agreed with a second analysis for all 137 antiferromagnets in our tests, so it is as sure as the calculated order and structure."}, "notes": ["The values leave out spin–orbit coupling.", "The remaining notes are on the crystal's structure and ground state.", "A partly filled 5f shell has several states in r²SCAN, and a calculation can end in one that is up to 0.1 eV per atom above the lowest, with another gap and another ranking of the magnetic orders.", "The moments on uranium are the spins alone, without the orbital moment, which opposes the spin and is usually as large or larger. The real moments on uranium, and their order, may be quite different, or they may vanish.", "r²SCAN puts the filled 5f levels of uranium too high and the empty ones too low, so the real gap may be much wider than r²SCAN's.", "The ground state's two gaps alone don't show whether spin–orbit coupling has inverted the bands.", "With spin–orbit coupling a gap in r²SCAN+rVV10 is usually too narrow, unless the bands are inverted, so it needn't be nearer the real one than the gap without.", "r²SCAN+rVV10 can choose the wrong magnetic order, or give one to a crystal that really has none."], "values": {"is_altermagnet": false, "largest_spin_moment_within_a_sphere_μB": 2.0}, "structure": {"cell": {"a": 7.151, "b": 4.177, "c": 7.892, "beta": 107.31}, "sites": [["Tl", "1a", 0, 0, 0], ["Tl", "1e", 0.5, 0.5, 0], ["U", "1f", 0, 0.5, 0.5], ["Ge", "1g", 0.5, 0, 0.5], ["Se", "2m", 0.2361, 0, 0.7046], ["Se", "2n", 0.2619, 0.5, 0.2995]], "relaxed_in": "r²SCAN+rVV10", "starting_structure": "a calculated one from the Alexandria database"}, "ground_state": {"method": "r²SCAN+rVV10", "program": "dft", "energy_above_hull_meV_per_atom": 27, "magnetic_order": "antiferromagnetic"}, "notes_on_the_results": {"notes": ["In the calculated order, spins are parallel out to 4.18 Å, and opposed in all of the U–U pairs at 7.15 Å and in none at 7.89 Å. The real crystal's pattern can be another.", "It isn't an altermagnet, since a translation takes one spin's atoms to the other's, which makes the two spins' bands the same at every k-point. None of the orders that were searched is one."]}}